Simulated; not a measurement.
{"formula": "Fe2GeI8", "space_group": "C2/m", "property": "magnetic ground state among collinear orders", "method": {"name": "r²SCAN+U+rVV10 (U = 2.5 eV on Fe)", "program": "dft", "known_error": "On oxides and halides with a U in our tests, it told rightly whether a magnet has a net moment or is an antiferromagnet in 158 of 184, missed measured ordered moments by 0.3 μB on average, and gave an order to 10 of 11 that really have none. Its competing phases and elements may have used any of our builds. Put on one zero, their energies agreed within 0.13 meV per atom in nine of ten, but about one magnetic run in fifty ended in another state."}, "notes": ["The moments are spins alone, and a site's is that within a sphere whose radius is about 0.4 of its atom's shortest bond.", "A label such as I1 counts that element's sites, in the structure's order.", "The values with spin–orbit coupling rest on a further run, with no atom moved and the spins started along c. All the others leave it out.", "In our tests on five chlorides and bromides, the gap in r²SCAN with a U was up to 1.5 eV too narrow."], "caution": "Some of these results are doubtful; see the notes after them.", "values": {"magnetic_order": "antiferromagnetic", "kind_of_order_is_decided_in_this_method": true, "net_moment_μB_per_formula_unit": 0.0, "site_moments_μB": {"Fe": [3.79, -3.79], "I1": [0.11, -0.11], "I2": [0.14, -0.14], "I3": [0.11, -0.11]}, "with_spin_orbit": {"sizes_of_spin_moments_μB": {"Fe": 3.77}}, "without_it_on_the_same_k_points": {"sizes_of_spin_moments_μB": {"Fe": 3.79}}, "list_of_orders": [{"order": "the ground state's order (spins opposed in all of the Fe–Fe pairs at 5.13 Å, none at 5.27 Å and none at 6.91 Å)", "energy_meV_per_magnetic_atom": -24}, {"order": "spins opposed in none of the Fe–Fe pairs at 5.13 Å, all at 5.27 Å and all at 6.91 Å", "energy_meV_per_magnetic_atom": -24}, {"order": "spins opposed in all of the Fe–Fe pairs at 5.13 Å, all at 5.27 Å and none at 6.91 Å", "energy_meV_per_magnetic_atom": -22}, {"order": "spins opposed in half of the Fe–Fe pairs at 5.13 Å, all at 5.27 Å and none at 6.91 Å", "energy_meV_per_magnetic_atom": -20}, {"order": "parallel spins", "energy_meV_per_magnetic_atom": 0}]}, "structure": {"cell": {"a": 14.586, "b": 8.528, "c": 6.899, "beta": 93.24}, "sites": [["Fe", "4i", 0.1747, 0, 0.6228], ["Ge", "2a", 0, 0, 0], ["I", "4i", 0.1754, 0, 0.2503], ["I", "4i", 0.3399, 0, 0.7443], ["I", "8j", 0.086, 0.2382, 0.7513]], "relaxed_in": "r²SCAN+U+rVV10 (U = 2.5 eV on Fe)", "starting_structure": "a calculated one from the Alexandria database"}, "ground_state": {"method": "r²SCAN+U+rVV10", "program": "dft", "energy_above_hull_meV_per_atom": 129}, "notes_on_the_results": {"notes": ["By their coarse meshes of k-points, the list's energies can be several meV off.", "The crystal's relaxation moved far from the starting structure.", "Spins are opposed in all of the Fe–Fe pairs at 5.13 Å and in none at 5.28 Å. The spins form alternating (010) layers, 4.3 Å apart.", "This is the lowest state found from 18 collinear starts. The list's distances and energies, per Fe, are from rougher runs with fewer k-points, on the structure relaxed from parallel spins. With the two compared states relaxed and with the full k-points, this state lies 26 meV per Fe below parallel spins. The list leaves out further states, from −18.4 up."]}}